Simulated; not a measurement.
{"material": "Fm-3m TaC(100) on P6₃/mmc La(0001)", "family": "joints between two conductors", "design": {"substrate": "La", "film": "TaC", "fit": 1}, "method": "One abrupt interface between two stoichiometric slabs in vacuum, at 0 K, with the film strained to the substrate. Indices are on the axes of each space group's standard setting. Each crystal was relaxed beforehand in r²SCAN+rVV10 in VASP. The learned potential PET-MAD ranked its faces and endings, and with D3 chose the arrangement, and but for magnetic metals and some other magnets set the film's thinning and inner displacements and each slab's far face, which DFT holds as they are. r²SCAN+rVV10 in our DFT code (PAW, 480 eV, dipole correction) relaxed up to 6 Å on each side of the interface, and the same atoms of each slab alone, for up to three pairs of endings. The values are those of the pair with the highest work of separation less the cost of its two cuts, which is the potential's less what the bare slabs gain in DFT.", "check_against_measurements": {"summary": "The works were compared with published values for 30 pairs. The 6 pairs of solid elements, whose values rest on estimated surface energies, were 0.27 J/m² off (root mean square), but the 24 of a metal on a carbide, nitride or boride, mostly measured as liquid drops and then raised by 28% (the median by which the solid metals' calculated surface energies exceed their liquids' measured surface tensions), were 1.3 J/m² too high on average, and their differences hardly beat predicting none (1.15 against 1.26 J/m²). The work functions of 41 faces, nearly all of elements, were 0.31 eV off, and 0.11 eV too low on average. Works between other compounds, and the distance, are unchecked. About a fifth of the library was added after this comparison: most of its magnets, ordered alloys and semimetals, every crystal of over 24 atoms, and those with Pr, Nd or a noble gas.", "properties": {"work of separation": {"bar": "missed, with an error in a change of 1.18 J/m², against a bar of 0.45 and 1.44 for predicting no change", "least_change_taken_as_resolved": "1.45 J/m²"}, "contact potential": {"bar": "missed, with an error in a change of 0.41 eV, against a bar of 0.30 and 0.82 for predicting no change", "least_change_taken_as_resolved": "0.45 eV"}}}, "warnings": ["Nothing tests how far the two crystals would react in time, or whether this interface could be grown. Other faces, endings or oxygen contents can give very different values."], "caution": "Some of these results are doubtful; see the notes after them.", "substrate": {"formula": "La", "space_group": "P6_3/mmc", "lattice_lengths_A": [3.75, 3.75, 11.956], "face": "(0001)", "cells_in_the_ending": 1, "outer_planes_before_relaxing": "La, La at 3.0 Å", "bare_work_function_eV": 3.37}, "film": {"formula": "TaC", "space_group": "Fm-3m", "lattice_lengths_A": [4.455, 4.455, 4.455], "face": "(100)", "cells_in_the_ending": 1, "outer_planes_before_relaxing": "TaC, TaC at 2.2 Å", "on_the_relaxed_bare_face": "each element's outermost atom lies at a depth of 0.0 Å for C and 0.2 Å for Ta", "note": "The lattice lengths are the unstrained crystal's, and the bare levels the strained film's.", "bare_work_function_eV": 3.7}, "fit": "6 cells of TaC(100) on 5 of La(0001), with [01-1] along [1-100], in 60.9 Å² and 92 atoms; the film is strained by +3.1% and −0.8% in the plane and −0.1% along its normal", "values": {"work_of_separation_J_per_m2": 2.57, "shortest_distance_across_A": 2.59, "contact_potential_eV": 0.32}, "standard_errors": {}, "definitions": {"work_of_separation_J_per_m2": "The energy to part the interface into two relaxed slabs, with the film still strained.", "shortest_distance_across_A": "The shortest distance between an atom of the substrate and one of the film.", "contact_potential_eV": "The film's work function less the substrate's, on the bare faces that join."}, "search": ["the learned potential PET-MAD, with D3's dispersion, relaxed 32 placings, and has a work of separation of 2.51 J/m² for this one", "La ends, before relaxing and in one cell of its face, in La, La at 3.0 Å", "TaC ends, before relaxing and in one cell of its face, in TaC, TaC at 2.2 Å"], "other_endings": [], "bonding": "shortest distance across 2.59 Å (C–La, the film's atom first); contacts within 1.17 times their covalent radii and 0.7 Å of both atoms' shortest: C–La 11.5 per nm² at 2.59–3.28 Å, Ta–La 6.6 per nm² at 3.25–3.29 Å", "structure": {"cell_A": [[0.0, 6.496, 0.0], [-9.376, -3.248, 0.0], [0.0, 0.0, 35.84]], "symbols": "La La La La La La La La La La La La La La La La La La La La Ta C Ta C Ta C Ta C Ta C Ta C Ta C Ta C Ta C Ta C Ta C Ta C Ta C Ta C Ta C Ta C Ta C Ta C Ta C Ta C Ta C Ta C Ta C Ta C Ta C Ta C Ta C Ta C Ta C Ta C Ta C Ta C Ta C Ta C Ta C Ta C", "substrate_atoms": 20, "positions_from_the_learned_potential_A": [[-7.5, 2.16, 6.72], [-7.49, -0.01, 9.49], [-7.23, 2.13, 12.49], [-0.42, 3.81, 15.33], [-3.75, 2.16, 6.72], [-3.74, -0.01, 9.49], [-3.49, 2.17, 12.38], [-6.36, 0.56, 15.31], [-5.62, -1.09, 6.72], [-5.61, 3.24, 9.49], [-5.36, -1.1, 12.48], [-8.54, -2.7, 15.4], [-9.37, -1.09, 6.72], [-9.36, 3.24, 9.49], [-9.12, -1.09, 12.35], [-2.93, 0.58, 15.31], [-1.87, 5.41, 6.72], [-1.86, 3.24, 9.49], [-1.6, 5.39, 12.52], [-4.2, 3.85, 15.4], [-0.1, 3.82, 28.9], [-7.91, 2.19, 29.12], [-7.92, -1.06, 26.78], [-0.1, 3.81, 26.85], [-0.11, 3.81, 24.61], [-1.67, 2.19, 24.61], [-7.92, -1.06, 22.41], [-0.11, 3.81, 22.4], [-0.11, 3.82, 20.18], [-7.92, -1.05, 20.18], [-7.91, -1.04, 18.1], [-0.11, 3.81, 17.93], [-0.1, 0.57, 28.9], [-7.91, -1.06, 29.12], [-7.92, 2.19, 26.78], [-0.1, 0.57, 26.85], [-0.11, 0.57, 24.61], [-1.67, 5.44, 24.61], [-7.92, 2.19, 22.41], [-0.11, 0.57, 22.39], [-0.09, 0.56, 20.17], [-7.92, 2.18, 20.18], [-7.9, 2.17, 18.1], [-0.09, 0.57, 17.91], [-3.23, 3.82, 28.9], [-1.66, 5.44, 29.12], [-1.67, 2.19, 26.78], [-3.23, 3.81, 26.85], [-3.23, 3.81, 24.61], [-4.79, 2.19, 24.61], [-1.67, 2.19, 22.41], [-3.23, 3.81, 22.39], [-3.25, 3.82, 20.17], [-1.67, 2.19, 20.16], [-1.66, 2.19, 18.08], [-3.24, 3.81, 17.91], [-3.23, 0.57, 28.9], [-1.66, 2.19, 29.12], [-1.67, 5.44, 26.78], [-3.23, 0.57, 26.85], [-3.23, 0.57, 24.61], [-4.79, -1.06, 24.61], [-1.67, 5.44, 22.41], [-3.23, 0.57, 22.4], [-3.22, 0.56, 20.18], [-1.67, 5.44, 20.16], [-1.66, 5.44, 18.07], [-3.22, 0.57, 17.93], [-6.35, 3.82, 28.9], [-4.79, -1.06, 29.12], [-4.79, 2.19, 26.78], [-6.35, 3.81, 26.85], [-6.36, 3.81, 24.61], [-7.92, 2.19, 24.61], [-4.79, 2.19, 22.41], [-6.36, 3.81, 22.39], [-6.35, 3.81, 20.2], [-4.79, 2.18, 20.18], [-4.79, 2.17, 18.1], [-6.35, 3.81, 17.8], [-6.35, 0.57, 28.9], [-4.79, 2.19, 29.12], [-4.79, -1.06, 26.78], [-6.35, 0.57, 26.85], [-6.36, 0.57, 24.61], [-7.92, -1.06, 24.61], [-4.79, -1.06, 22.41], [-6.36, 0.57, 22.4], [-6.36, 0.56, 20.18], [-4.79, -1.05, 20.18], [-4.8, -1.04, 18.1], [-6.35, 0.57, 17.92]], "relaxed_positions_A": [[-7.5, 2.16, 6.72], [-7.49, -0.01, 9.49], [-7.0, 2.01, 12.53], [0.4, 3.86, 15.66], [-3.75, 2.16, 6.72], [-3.74, -0.01, 9.49], [-3.31, 2.02, 12.53], [-5.49, 0.66, 15.65], [-5.62, -1.09, 6.72], [-5.61, 3.24, 9.49], [-5.16, -1.31, 12.52], [-7.51, -2.62, 15.65], [-9.37, -1.09, 6.72], [-9.36, 3.24, 9.49], [-8.97, -1.28, 12.59], [-1.99, 0.65, 15.64], [-1.87, 5.41, 6.72], [-1.86, 3.24, 9.49], [-1.33, 5.21, 12.53], [-3.34, 3.88, 15.66], [0.71, 3.92, 29.25], [-7.1, 2.29, 29.46], [-7.1, -0.96, 27.12], [0.71, 3.91, 27.2], [0.71, 3.91, 24.96], [-0.85, 2.29, 24.96], [-7.11, -0.95, 22.73], [0.71, 3.92, 22.76], [0.73, 3.9, 20.54], [-7.11, -0.95, 20.53], [-7.1, -0.95, 18.44], [0.7, 3.91, 18.25], [0.71, 0.67, 29.25], [-7.1, -0.96, 29.46], [-7.1, 2.29, 27.12], [0.71, 0.67, 27.2], [0.71, 0.67, 24.96], [-0.85, 5.54, 24.96], [-7.11, 2.28, 22.72], [0.71, 0.66, 22.76], [0.72, 0.68, 20.54], [-7.09, 2.28, 20.53], [-7.09, 2.28, 18.45], [0.72, 0.66, 18.18], [-2.41, 3.92, 29.25], [-0.85, 5.54, 29.46], [-0.85, 2.29, 27.12], [-2.41, 3.91, 27.2], [-2.42, 3.91, 24.96], [-3.98, 2.29, 24.96], [-0.85, 2.3, 22.72], [-2.42, 3.91, 22.75], [-2.43, 3.93, 20.53], [-0.86, 2.3, 20.52], [-0.86, 2.3, 18.43], [-2.42, 3.91, 18.21], [-2.41, 0.67, 29.25], [-0.85, 2.29, 29.46], [-0.85, 5.54, 27.12], [-2.41, 0.67, 27.2], [-2.42, 0.67, 24.96], [-3.98, -0.96, 24.96], [-0.85, 5.54, 22.72], [-2.41, 0.67, 22.76], [-2.42, 0.65, 20.54], [-0.84, 5.53, 20.52], [-0.84, 5.55, 18.43], [-2.4, 0.66, 18.24], [-5.54, 3.92, 29.25], [-3.97, -0.96, 29.46], [-3.98, 2.29, 27.12], [-5.54, 3.91, 27.2], [-5.54, 3.91, 24.96], [-7.1, 2.29, 24.96], [-3.97, 2.29, 22.72], [-5.54, 3.91, 22.75], [-5.55, 3.94, 20.55], [-3.98, 2.29, 20.53], [-3.99, 2.28, 18.44], [-5.54, 3.91, 18.1], [-5.54, 0.67, 29.25], [-3.97, 2.29, 29.46], [-3.98, -0.96, 27.12], [-5.54, 0.67, 27.2], [-5.54, 0.67, 24.96], [-7.1, -0.96, 24.96], [-3.98, -0.96, 22.73], [-5.54, 0.67, 22.76], [-5.52, 0.63, 20.55], [-3.97, -0.96, 20.53], [-3.98, -0.96, 18.43], [-5.54, 0.67, 18.25]], "largest_force_eV_per_A": 0.039}, "notes_on_the_results": {"warnings": ["The joined cell has rearranged, moving an atom of La in La by 2.1 Å, and another search could end elsewhere.", "Alone, the slab of La has rearranged, moving an atom of La by 2.1 Å, much as in the joined cell. Its bare levels are that slab's, and the work is measured against it.", "In the joined cell, through much of the slab of La, some distances between neighbours have changed by about 0.3 Å beyond any strain, so it may no longer have the structure that is named."]}, "run_times": ["structure search with the learned potential PET-MAD and D3 (92 atoms): 109 s on 16 vCPUs (Intel Xeon).", "r²SCAN+rVV10 relaxation of a slab in our DFT code (92 atoms): 2,279 s on 16 vCPUs (Intel Xeon).", "r²SCAN+rVV10 relaxation of a slab in our DFT code, 2 runs (20 to 92 atoms): 314 to 876 s each on 16 vCPUs (AMD EPYC).", "r²SCAN+rVV10 single point of a slab in our DFT code, 2 runs (20 to 92 atoms): 92 to 634 s each on 16 vCPUs (AMD EPYC, Intel Xeon).", "r²SCAN+rVV10 relaxation of a slab in our DFT code (72 atoms): 38 s on 16 vCPUs (AMD EPYC).", "r²SCAN+rVV10 single point of a slab in our DFT code (72 atoms): 30 s on 16 vCPUs (AMD EPYC)."]}